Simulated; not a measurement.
{"formula": "Rb5OBr", "space_group": "C2/c", "property": "relaxed structure and formation energy", "method": {"name": "r²SCAN+rVV10", "program": "dft"}, "notes": ["A learned potential took the relaxation's first steps, and DFT finished it. No distortion of lower symmetry was looked for, except any that an order of spins or orbitals brings, so the crystal may be unstable against one.", "The hull is built from a list of measured and predicted phases of these elements, in the same method. Most of those were relaxed by a learned potential and then loosely by DFT, which in a few left the potential's cell as it was.", "The states at the Fermi level are averaged over about 0.1 eV.", "A label such as Rb1 counts that element's sites, in the structure's order.", "The formation energy is relative to bcc Rb, O₂ molecules and solid Br₂.", "Our list of phases has no other structure of this formula, so none was compared."], "values": {"formation_energy_eV_per_atom": -0.985, "energy_above_hull_meV_per_atom": 78, "cohesive_energy_eV_per_atom": 2.2, "band_gap_eV": 0.0, "states_at_fermi_level_per_eV_per_atom": 0.34, "unenhanced_sommerfeld_coefficient_mJ_per_K2_per_mol_of_atoms": 0.79, "density_g_per_cm3": 2.43, "volume_Å3_per_atom": 51.08, "magnetic_order": "none", "dimensions_of_bonding": 3, "is_polar": false, "nearest_neighbours_Å": {"Rb–O": 2.68, "Rb–Br": 3.35}, "neighbours": {"Rb1": "2 O at 2.94 Å (169° apart) and 1 Br at 3.39 Å [RbO₂Br, flat, with angles of 95 and 169°]", "Rb2": "1 O at 2.68 Å and 1 Br at 3.42 Å (O–Rb–Br 128°)", "Rb3": "1 O at 2.75 Å and 1 Br at 3.35 Å (O–Rb–Br 100°) [1 more Br at 4.79 Å]", "O": "6 Rb (2 at 2.68, 2 at 2.75 and 2 at 2.94 Å) [ORb₆ octahedron]", "Br": "5 Rb (2 at 3.35, 1 at 3.39 and 2 at 3.42 Å)"}, "shortest_distances_of_other_pairs_Å": {"Rb–Rb": 3.79}, "lowest_mixture_of_other_formulas": [{"formula": "Rb9O2", "space_group": "P2_1/m", "share_of_atoms": 0.589, "formation_energy_eV_per_atom": -0.624, "structure_is_from": "the Materials Project"}, {"formula": "Rb6OBr4", "space_group": "R-3c", "share_of_atoms": 0.393, "formation_energy_eV_per_atom": -1.77, "structure_is_from": "the Materials Project"}, {"formula": "Rb", "share_of_atoms": 0.018}], "energy_above_that_mixture_meV_per_atom": 78}, "structure": {"cell": {"a": 11.553, "b": 13.053, "c": 10.564, "beta": 116.12}, "sites": [["Rb", "4e", 0, 0.7293, 0.25], ["Rb", "8f", 0.128, 0.2598, 0.1644], ["Rb", "8f", 0.2227, 0.0406, 0.9794], ["O", "4c", 0.25, 0.25, 0], ["Br", "4e", 0, 0.4699, 0.25]], "relaxed_in": "r²SCAN+rVV10", "before_relaxation": {"source": "a calculated one from the Alexandria database", "space_group": "C2/c", "cell": {"a": 11.881, "b": 12.985, "c": 11.297, "beta": 117.84}, "sites": [["Rb", "4e", 0, 0.7275, 0.25], ["Rb", "8f", 0.1241, 0.2602, 0.151], ["Rb", "8f", 0.2195, 0.0362, 0.9836], ["O", "4c", 0.25, 0.25, 0], ["Br", "4e", 0, 0.4637, 0.25]]}}, "notes_on_the_results": {"notes": ["The relaxation ended with a net 0.39 μB in its cell of 14 atoms, which counts as only a trace, so the final run had no spin."], "on_the_method": {"known_error": "On compounds with a large volume per atom in our tests, it missed measured formation enthalpies by 0.06 eV per atom and volumes by 1.7% on average. Its competing phases and elements may have used any of our builds. Put on one zero, their energies agreed within 0.13 meV per atom in nine of ten, but about one magnetic run in fifty ended in another state."}}, "run_times": {"relaxation_and_ground_state": ["The learned potential PET-MAD, first guess at the structure, which DFT may not use (14 atoms): 15 s on 4 vCPUs (AMD EPYC).", "r²SCAN+rVV10 single point, 3 runs (14 atoms): from 16 s (63 k-points, light settings) to 27 s (63 k-points, spin-polarised, light settings) on 16 vCPUs (Intel Xeon), summing to 65 s.", "r²SCAN+rVV10 relaxation, 3 runs (14 atoms): from 29 s (128 k-points, 8 steps) to 2.8 min (60 k-points, spin-polarised, 11 steps) on 16 vCPUs, summing to 5.3 min.", "r²SCAN+rVV10 single point with band energies (14 atoms, 84 k-points, bands at 114 k-points): 28 s on 16 vCPUs (Intel Xeon).", "Together these used 1.8 vCPU-hours."]}}